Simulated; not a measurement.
{"formula": "Ba4B11O20F", "space_group": "Cmc2_1", "property": "relaxed structure and ground state", "method": {"name": "LDA", "program": "dft", "in_general": "The crystal is relaxed with density functional theory in a plane-wave PAW code, using LDA, the local density approximation, with spin. DFT starts from a learned potential's guess (PET-MAD or PET-OMat) where that lies near the starting structure, and from the starting structure too where the guess goes far. A few collinear magnetic orders are tried wherever a moment survives, and the relaxation keeps the starting symmetry unless such an order lowers it. All this is at 0 K, for perfectly ordered crystals, without zero-point energy, spin–orbit coupling, a Hubbard U or long-range dispersion forces.", "caveats": ["Its PAW files were made for PBE, and in tests two programs' LDA formation energies typically differed by 0.01 eV per atom, and by 0.02 in oxides."]}, "values": {"volume_Å3_per_atom": 11.55, "density_g_per_cm3": 4.02, "formation_energy_eV_per_atom": -3.012, "band_gap_eV": 5.03, "least_direct_gap_eV": 5.04, "magnetic_order": "none"}, "structure": {"cell": {"a": 18.632, "b": 10.506, "c": 8.498}, "sites": [["Ba", "4a", 0, 0.0914, 0], ["Ba", "4a", 0, 0.3217, 0.3818], ["Ba", "8b", 0.1731, 0.253, 0.7185], ["B", "4a", 0, 0.3334, 0.7902], ["B", "8b", 0.0653, 0.4234, 0.0246], ["B", "8b", 0.1477, 0.2563, 0.114], ["B", "8b", 0.1631, 0.1021, 0.3284], ["B", "8b", 0.1787, 0.0318, 0.0626], ["B", "8b", 0.1904, 0.4716, 0.039], ["O", "4a", 0, 0.2418, 0.6802], ["O", "4a", 0, 0.4842, 0.0687], ["O", "8b", 0.0634, 0.375, 0.8598], ["O", "8b", 0.0796, 0.3174, 0.1282], ["O", "8b", 0.1228, 0.4802, 0.533], ["O", "8b", 0.14, 0.1436, 0.0147], ["O", "8b", 0.153, 0.0831, 0.4847], ["O", "8b", 0.1658, 0.0012, 0.2291], ["O", "8b", 0.1726, 0.2225, 0.2735], ["O", "8b", 0.2026, 0.3427, 0.0452], ["O", "8b", 0.2449, 0.4428, 0.5394], ["F", "4a", 0, 0.0856, 0.2988]], "relaxed_in": "LDA", "starting_structure": "a measured one from the Crystallography Open Database", "before_relaxation": {"space_group": "Cmc2_1", "cell": {"a": 18.811, "b": 10.715, "c": 8.603}, "sites": [["Ba", "4a", 0, 0.0865, 0], ["Ba", "4a", 0, 0.3266, 0.3717], ["Ba", "8b", 0.1743, 0.2508, 0.7132], ["B", "4a", 0, 0.3301, 0.7835], ["B", "8b", 0.0645, 0.4166, 0.0134], ["B", "8b", 0.1469, 0.2542, 0.1118], ["B", "8b", 0.1617, 0.0993, 0.3238], ["B", "8b", 0.1805, 0.0322, 0.059], ["B", "8b", 0.1903, 0.4664, 0.0361], ["O", "4a", 0, 0.2413, 0.6697], ["O", "4a", 0, 0.4785, 0.0554], ["O", "8b", 0.0621, 0.3686, 0.8509], ["O", "8b", 0.079, 0.3133, 0.1162], ["O", "8b", 0.1223, 0.4896, 0.5211], ["O", "8b", 0.143, 0.1431, 0.0106], ["O", "8b", 0.1534, 0.0794, 0.4788], ["O", "8b", 0.1665, 0.0025, 0.2238], ["O", "8b", 0.168, 0.2201, 0.2725], ["O", "8b", 0.2033, 0.3413, 0.0495], ["O", "8b", 0.2431, 0.4474, 0.5357], ["F", "4a", 0, 0.0881, 0.2976]]}}, "measured": ["Measured at an unlisted temperature: a = 18.811 Å, b = 10.715 Å and c = 8.603 Å (Wu et al., Journal of the American Chemical Society, 2013; COD 4119492). The relaxed volume is 4.1% smaller. In the measured cell, the relaxed fractional coordinates put every atom within 0.12 Å of its measured place."], "notes_on_the_results": {"notes": ["Relaxed Ba₄B₁₁O₂₀F: space group Cmc2_1, 72 atoms in the primitive cell, 11.55 Å³ per atom, 4.02 g/cm³", "Neighbours: Ba1 has 2 F at 2.53 and 2.54 Å and 5 O (2 at 2.67, 2 at 3.00 and 1 at 3.14 Å) [4 more O at 3.39 to 3.42 Å]. Ba2 has 1 F at 2.58 Å and 7 O (4 at 2.58 to 2.67 and 3 at 3.11 to 3.16 Å) [4 more O at 3.40 to 3.50 Å]. Ba3 has 10 O at 2.68 to 3.24 Å [2 more O at 3.74 to 3.79 Å]. B1, B4 and B6 have 3 O at 1.34 to 1.39 Å. B2, B3 and B5 have 4 O at 1.42 to 1.49 Å. O1 has 1 B at 1.34 Å and 4 Ba (1 at 2.67, 1 at 3.14 and 2 at 3.24 Å). O2, O3, O7, O8 and O11 have 2 B at 1.36 to 1.49 Å (116 to 127° apart) and 1 Ba at 2.58 to 2.84 Å. O4 has 2 B at 1.43 and 1.44 Å (117° apart) and 2 Ba at 2.62 and 3.00 Å. O5 and O10 have 2 B at 1.36 to 1.49 Å (115 to 120° apart) and 2 Ba at 2.92 to 3.11 Å. O6 has 2 B at 1.44 and 1.46 Å (117° apart) and 2 Ba at 2.67 and 2.83 Å. O9 has 2 B at 1.36 and 1.48 Å (120° apart) and 1 Ba at 2.93 Å. F has 3 Ba (1 at 2.53, 1 at 2.54 and 1 at 2.58 Å). The shortest Ba–B distance is 3.10 Å.", "DFT ends in this structure both from the starting structure and from a learned potential's guess.", "Formation energy: −3.012 eV per atom, from bcc Ba (space group Im-3m), α-rhombohedral B (space group R-3m), O₂ molecules and F₂ molecules.", "Magnetism: no moments survive from a start with parallel spins.", "Band gap (LDA): 5.03 eV, indirect, from a point near k = (0, 0, 0.33) to Γ. At their nearest, the two edges' k-points lie 0.25 Å⁻¹ apart. The least direct gap is 5.04 eV, at Γ. Here k is in the reciprocal axes of the conventional cell."]}, "run_times": {"this_calculation": ["The learned potential PET-MAD, first guess at the structure, which DFT may not use (72 atoms): 32 s on 4 vCPUs (AMD EPYC).", "LDA single point, 3 runs (72 atoms): from 24 s (16 k-points, spin-polarised) to 82 s (48 k-points) on 16 vCPUs, summing to 2.2 min.", "LDA relaxation, 2 runs (72 atoms): 21 s (8 k-points, 7 steps) and 44 s (16 k-points, 9 steps) on 16 vCPUs (Intel Xeon).", "LDA single point with band energies, 2 runs (72 atoms, 16 k-points): 16 s (bands at 11 k-points) and 42 s (bands at 40 k-points) on 16 vCPUs (AMD EPYC).", "Together these used 70 vCPU-minutes."]}}